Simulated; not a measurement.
{"formula": "SrCa3", "space_group": "Pmm2", "property": "plasma frequency and Fermi velocity", "method": {"name": "r²SCAN", "program": "The DFT code and BoltzTraP2 26.3.1", "known_error": "In our tests on 28 metals, its plasma frequencies missed the measured ones by 13% in the median and were mostly too high, most of all in the magnets Fe and FeSn, at 1.7 and 2.6 times the measured."}, "notes": ["BoltzTraP2 interpolated the bands from 3470 irreducible k-points. The sums over the Fermi surface are at 300 K, without spin–orbit coupling. The plasma frequency is Drude's, unscreened. All electrons are taken to have one mean free path λ, which isn't calculated. Correlations that make electrons heavier are left out.", "These are the figures of the magnetic order that is given, and can change much with that order."], "caution": "The crystal's structure or ground state is in some doubt; see the notes after the results.", "values": {"plasma_frequency_eV": 1.53, "rms_fermi_velocity_1e5_m_per_s": 3.14, "resistivity_times_mean_free_path_1e-16_ohm_m2": 71.3, "lowest_plasma_frequency_eV": 1.39, "highest_plasma_frequency_eV": 1.74, "resistivity_times_mean_free_path_along_best_axis_1e-16_ohm_m2": 55.2, "resistivity_times_mean_free_path_along_worst_axis_1e-16_ohm_m2": 85.7}, "structure": {"cell": {"a": 4.039, "b": 6.555, "c": 7.004}, "sites": [["Sr", "1a", 0, 0, 0], ["Ca", "1b", 0, 0.5, 0.3369], ["Ca", "1c", 0.5, 0, 0.5008], ["Ca", "1d", 0.5, 0.5, 0.8288]], "relaxed_in": "r²SCAN", "starting_structure": "a calculated one from the Alexandria database"}, "ground_state": {"method": "r²SCAN", "program": "dft", "energy_above_hull_meV_per_atom": 0, "magnetic_order": "ferromagnetic"}, "notes_on_the_results": {"notes": ["The plasma frequency is 1.74 eV along b, 1.43 along c and 1.39 along a, with a root mean square of 1.53.", "The resistivity times λ is 55.2 × 10⁻¹⁶ Ω m² along b, 81.2 along c and 85.7 along a, with a harmonic mean of 71.3.", "The mean plasma frequency is 0.75 eV for the majority spin and 1.33 eV for the minority spin, which add in squares. In these sums the two spins have 0.14 and 0.28 states per eV and atom, with root-mean-square velocities of 2.65 and 3.37 × 10⁵ m/s. With one relaxation time, the current's spin polarisation is 52%, in favour of the minority spin.", "The remaining notes are on the crystal's structure and ground state.", "DFT often gives a metal weak moments that the real one lacks, so this one's may not be real."]}, "run_times": {"this_property": ["r²SCAN single point with band energies, 10 runs (4 atoms, 1,120 k-points, spin-polarised): from 41 s (bands at 470 k-points) to 2.6 min (bands at 1,735 k-points) on 16 vCPUs, summing to 15 min.", "BoltzTraP2, band interpolation and Boltzmann transport, 4 runs (4 atoms, 10 bands): from 3 s (81 irreducible k-points) to 10 s (1,260 irreducible k-points) on 4 vCPUs (AMD EPYC), summing to 21 s.", "BoltzTraP2, band interpolation and Boltzmann transport (4 atoms, 10 bands, 3,470 irreducible k-points): 37 s on 32 vCPUs (AMD EPYC).", "Together these used 4.4 vCPU-hours."]}}